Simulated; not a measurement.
{"formula": "CaCu2S2", "space_group": "I4_1/amd", "property": "spin–orbit splittings at the band edges", "method": {"name": "r²SCAN with spin–orbit coupling", "program": "dft", "known_error": "In our tests on 11 semiconductors with no atom heavier than tellurium, r²SCAN's split-off energies were typically 5% under the measured ones (in Carrier and Wei, arXiv:cond-mat/0403409), while its gaps are usually too narrow, and its spin splittings have had only one test against measurement (Sakano et al., arXiv:1205.3005)."}, "notes": ["The bands, and so the gap, were made self-consistent with spin–orbit coupling, with no atom moved.", "The crystal has an inversion, which with time reversal keeps every level twofold, so no band's spins are split.", "The remaining notes are on the crystal's structure and ground state.", "r²SCAN puts Cu's and Ag's filled d levels too high, so such a compound's gap is typically 0.6 to 1.1 eV too narrow, and can close."], "caution": "The crystal's structure or ground state is in some doubt; see the notes after the results.", "values": {"r²SCAN_gap_without_the_coupling_eV": 1.84, "r²SCAN_gap_with_the_coupling_eV": 1.82, "valence_top_at": "Γ", "conduction_bottom_at": "Γ", "valence_spin_splitting_meV": 0, "valence_spin_splitting_coefficient_α_eV_Å": 0, "conduction_spin_splitting_meV": 0, "conduction_spin_splitting_coefficient_α_eV_Å": 0}, "structure": {"origin_choice": 2, "cell": {"a": 5.788, "c": 11.76}, "sites": [["Ca", "4a", 0, 0.75, 0.125], ["Cu", "8d", 0, 0, 0.5], ["S", "8e", 0, 0.25, 0.1151]], "relaxed_in": "r²SCAN", "starting_structure": "a calculated one from the Alexandria database"}, "ground_state": {"method": "r²SCAN", "program": "dft", "energy_above_hull_meV_per_atom": 69, "magnetic_order": "none"}, "notes_on_the_results": {"notes": ["Without the coupling, neither edge is a threefold level that lies clear of the other bands, so no split-off energy is given.", "The remaining notes are on the crystal's structure and ground state.", "Another structure of this formula, a measured one (COD 4001658) in space group P-3m1, lies 52 meV per atom below the crystal."]}, "run_times": {"this_property": ["r²SCAN+SOC single point with band energies (10 atoms, 75 k-points, with a search for the band edges over many further k-points): 13 s on 16 vCPUs (AMD EPYC)."]}}